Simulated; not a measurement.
{"formula": "BaSnO3", "space_group": "Pm-3m", "property": "the elastic constants, and the bulk, shear and Young's moduli", "method": {"name": "small strains, starting from the crystal as relaxed in optB88-vdW", "program": "VASP 6.6.1", "run_in": "optB88-vdW", "as_run": ["VASP strained the relaxed crystal, in optB88-vdW."], "in_general": "The cell is strained slightly along each independent direction, its atoms are relaxed, and the elastic constants are read from the stresses, in the ground state's own method and magnetic order. The moduli are Hill's means for a dense polycrystal at 0 K. They say how a perfect crystal gives at first, and nothing of when it yields or breaks. Our DFT code, VASP or ABINIT gives the forces and stresses, and our own scripts fit the constants to them. Outside our DFT code they also relax the atoms, and they correct VASP's stress for its cutoff."}, "notes": ["VASP strained the relaxed crystal, in optB88-vdW."], "structure": {"cell": {"a": 4.159}, "sites": [["Ba", "1a", 0, 0, 0], ["Sn", "1b", 0.5, 0.5, 0.5], ["O", "3c", 0, 0.5, 0.5]], "relaxed_in": "optB88-vdW", "starting_structure": "a measured one from the Crystallography Open Database"}, "values": {"bulk_modulus_in_GPa": 142, "shear_modulus_in_GPa": 94, "Young's_modulus_in_GPa": 231}, "notes_on_the_results": {"notes": ["Elastic constants in GPa (atoms relaxed under strains of about 1%): C₁₁ = 267, C₁₂ = 79.6, C₄₄ = 94.4.", "A polycrystal, by Hill's mean: bulk modulus 142 GPa, shear modulus 94.0 GPa, Young's modulus 231 GPa, Poisson's ratio 0.23."]}, "run_times": {"this_calculation": ["The learned potential PET-OMat, finite-difference Hessian to precondition DFT's relaxation, 2 runs (5 atoms): 1 s each on 4 vCPUs (AMD EPYC).", "VASP, optB88-vdW relaxation in a fixed cell for the elastic constants, 2 runs (5 atoms, 686 k-points, 1 step): 41 to 48 s each on 16 vCPUs (AMD EPYC).", "Together these used 24 vCPU-minutes."]}}